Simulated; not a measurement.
{"formula": "Nd4BI3Cl2", "space_group": "C2/m", "property": "band gap", "method": {"name": "HSE06, without phonons or spin–orbit coupling", "program": "our DFT code", "known_error": "In our tests HSE06 closed several narrow gaps, of up to 0.3 eV, and an optical one of 0.75 eV. A zero can also be false where the real crystal has a lower symmetry."}, "notes": ["The calculation keeps the crystal's symmetry, so it could miss a gap that needs orbitals or charges to order, or atoms to pair.", "The remaining notes are on the crystal's structure and ground state.", "Nd is calculated as trivalent, with its 4f electrons held in the core, so their moment and levels are left out. Its PAW file is pslibrary's, regenerated with an added f projector that was set by agreement with VASP.", "Nd is really divalent in salts such as its diiodide, but is held trivalent here. This crystal's salt-forming anions can't take three electrons from each Nd, so it may really hold Nd²⁺, with another gap, volume and energy, or lie above a mixture that does.", "The ground state's values with spin–orbit coupling are our DFT code's without it, plus the changes that VASP finds in r²SCAN, since our DFT code can't add it with our PAW files that hold 4f electrons in the core."], "structure": {"cell": {"a": 18.725, "b": 4.114, "c": 8.676, "beta": 100.86}, "sites": [["Nd", "4i", 0.1422, 0, 0.0702], ["Nd", "4i", 0.4999, 0, 0.2055], ["B", "2a", 0, 0, 0], ["I", "2c", 0, 0, 0.5], ["I", "4i", 0.3253, 0, 0.194], ["Cl", "4i", 0.3456, 0, 0.7008]], "relaxed_in": "r²SCAN+rVV10", "starting_structure": "a calculated one from the Open Quantum Materials Database"}, "values": {"band_gap_eV": 0.0}, "ground_state": {"method": "r²SCAN+rVV10", "program": "our DFT code", "energy_above_hull_meV_per_atom": 11, "band_gap_eV": 0.0, "band_gap_with_spin_orbit_eV": 0.0, "magnetic_order_without_4f_moments": "none"}, "run_times": {"this_property": ["Our DFT code, HSE06 single point with band energies (10 atoms, 60 k-points, bands at 10 k-points): 7.3 min on 16 vCPUs (Intel Xeon)."]}}